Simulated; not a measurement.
{"formula": "Ba3In2WO9", "space_group": "Immm", "property": "Bader charges", "method": {"name": "r²SCAN, with Bader's analysis of the density", "program": "our DFT code", "known_error": "In our tests on over 100 crystals, our DFT code's and VASP's mean charges of an element differed by 0.01 e in the median, and by about 0.3 e at most, in perchlorates, where our DFT code's match a calculation with all the electrons."}, "notes": ["Sites are numbered by element in the order of the structure's list, and are given only where an element's atoms differ by 0.05 e or more.", "A Bader charge is not an oxidation state: in a salt it's usually smaller, and in an alloy it also counts how the atoms share the space.", "Our own script averages the atoms' charges, and gives any maximum of the density on a bond between two like atoms of a non-metal or metalloid to those atoms.", "The values leave out spin–orbit coupling.", "The remaining notes are on the crystal's structure and ground state.", "The gap in r²SCAN is typically 20 to 30% too narrow, by our tests."], "caution": "The crystal's structure or ground state is in some doubt; see the notes after the results.", "structure": {"cell": {"a": 5.891, "b": 8.334, "c": 17.685}, "sites": [["Ba", "4g", 0, 0.234, 0], ["Ba", "8l", 0, 0.2586, 0.3383], ["In", "2b", 0, 0.5, 0.5], ["In", "2c", 0.5, 0.5, 0], ["In", "4i", 0, 0, 0.1701], ["W", "4j", 0.5, 0, 0.3332], ["O", "4h", 0, 0.2424, 0.5], ["O", "8l", 0, 0.2694, 0.1714], ["O", "8m", 0.2495, 0, 0.0872], ["O", "8m", 0.2636, 0, 0.2563], ["O", "8m", 0.2713, 0, 0.4095]], "relaxed_in": "r²SCAN", "starting_structure": "a calculated one from the Materials Project"}, "values": {"mean_charges_e": {"Ba": 1.6, "In": 1.97, "W": 3.12, "O": -1.32}, "charges_of_unlike_sites_e": {"O1": -1.37, "O2": -1.29, "O3": -1.38, "O4": -1.3, "O5": -1.28}, "mean_basin_volumes_Å3": {"Ba": 22.3, "In": 11.1, "W": 8.5, "O": 13.3}}, "ground_state": {"method": "r²SCAN", "program": "our DFT code", "energy_above_hull_meV_per_atom": 0, "magnetic_order": "none"}, "notes_on_the_results": {"notes": ["The remaining notes are on the crystal's structure and ground state.", "Learned potentials relaxed some other structures of this formula and put them higher, and DFT didn't calculate them, so one may still be lower."]}, "run_times": {"this_property": ["Our DFT code, r²SCAN single point with Bader charges (30 atoms, 120 k-points): 22 s on 16 vCPUs (AMD EPYC)."]}}